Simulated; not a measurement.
{"formula": "MgMoO4", "space_group": "C2/m", "property": "point defect", "of": {"defect": "Cl on O's site", "site": ["O", "8j", 0.1419, 0.3555, 0.6084]}, "method": {"name": "r²SCAN supercell at one k-point, searched from several starting structures in PBEsol, relaxed in VASP, given its energies by single points in our DFT code, corrected for its size, and set against HSE06's band edges", "program": "VASP 6.6.1 for the supercells' structures, with our DFT code for their energies, our DFT code for the band edges and the permittivity, and pydefect 0.10.1 for the correction", "known_error": "Twenty donors' levels were 0.15 eV from measured ones on average, but the seven deeper than 0.1 eV were 0.4 off and the worst 1.4; formation energies were 0.5 eV off for Schottky and Frenkel pairs, nearly all in halides, and a like calculation of neutral oxygen vacancies was 0.8 eV off. All those tests but the oxygen vacancies' had VASP's energies for the supercells, and not our DFT code's. The cells weren't relaxed again in our DFT code, which would usually change the energies only slightly. A capture's relaxation and emission peak are more sensitive to that."}, "notes": ["Charges from +1 to −1 were calculated, in a supercell of 96 atoms whose images lie 10.6 Å apart. There, at one mean-value k-point, away from Γ, VASP relaxed eleven defect structures with PBEsol, and then, with r²SCAN, the best at each charge that the defect held. A relaxation stops, often at its first step in the second functional, once it is predicted to gain under 4 meV more in the first or 8 meV in the second, and that gain is counted. One that runs out of steps may have up to 50 meV left. The size correction (after Kumagai and Oba) uses a static permittivity of 6.8 to 7.3 by axis. Of three sites it is on the one that is lowest at a charge of +1, by 1.07 and 1.70 eV in PBEsol. Its other charges were started only there, and on another site its levels may differ. Of the five sites that O has, only three were calculated.", "The remaining notes are on the crystal's structure and ground state.", "In a wide-gap oxide of Ti, V, Nb, Ta, Mo or W, the gap in r²SCAN is typically 0 to 15% below the measured edge of absorption, by our tests."], "caution": "Some of these results are doubtful; see the notes after them.", "structure": {"cell": {"a": 10.289, "b": 9.276, "c": 7.042, "beta": 107.12}, "sites": [["Mg", "4g", 0, 0.1793, 0], ["Mg", "4i", 0.201, 0, 0.3579], ["Mo", "4h", 0, 0.2496, 0.5], ["Mo", "4i", 0.2697, 0, 0.905], ["O", "4i", 0.1407, 0, 0.0392], ["O", "4i", 0.1995, 0, 0.6453], ["O", "8j", 0.0417, 0.1527, 0.3037], ["O", "8j", 0.1343, 0.3441, 0.0282], ["O", "8j", 0.1419, 0.3555, 0.6084]], "relaxed_in": "r²SCAN", "starting_structure": "a measured one from the Crystallography Open Database"}, "values": {"host_band_gap_eV": 5.2, "stable_charges": [1, 0, -1], "transition_levels": [{"charges": "+1/0", "above_valence_band_eV": 3.33, "below_conduction_band_eV": 1.86}, {"charges": "0/-1", "above_valence_band_eV": 4.65, "below_conduction_band_eV": 0.55}], "formation_energy_with_fermi_level_at_valence_band_top_eV": {"+1": -1.94, "0": 1.4, "-1": 6.05}, "formation_energy_with_fermi_level_in_mid_gap_eV": 0.66, "growth_for_these_energies": {"favours_the_defect": "most", "chemical_potentials_from_elements_at_0_K_eV": {"Cl": -1.2, "O": -2.26}, "in_equilibrium_with": ["solid MgCl₂ from the Materials Project", "solid MoO₂ from the Materials Project"]}, "unpaired_electrons": {"+1": 0, "0": 1, "-1": 0}, "capture_of_a_carrier": {"charge_before": 0, "captures": "hole", "zero_phonon_line_eV": 3.33, "relaxation_energy_eV": 0.87, "mean_phonon_energy_meV": 81, "huang_rhys_factor": 10.7, "classical_barrier_to_nonradiative_capture_eV": 1.76, "emission_peak_if_radiative_eV": 2.47, "emission_width_at_300_K_eV": 0.65}}, "ground_state": {"method": "r²SCAN", "program": "our DFT code", "energy_above_hull_meV_per_atom": 0, "magnetic_order": "none"}, "notes_on_the_results": {"notes": ["Aligned by the mean electrostatic potential, HSE06's valence-band top lies 0.72 eV below r²SCAN's, and its conduction-band bottom 0.38 eV above r²SCAN's, whose gap is 4.10 eV with the supercell's settings. Unless it is said below, a deep level stays put while those edges move, so its depth changes by that edge's shift.", "The formation energies and levels are from single points in our DFT code with r²SCAN, at the same k-point, on the structures that VASP relaxed: the perfect cell's and the defect's at charges of +1, 0 and −1. The elements' energies are our DFT code's too, as the chemical potentials are. The structures, the spins, the orbitals that decide which states count and the relaxation that follows a capture are VASP's. So are r²SCAN's own gap and band edges above, and the energy by which the perfect crystal traps a carrier, which therefore compares only roughly with the energies here.", "At a charge of +1, it has 1 Mo at 2.30 Å and 1 Mg at 2.44 Å, where O had 1 Mo at 1.74 Å and 1 Mg at 2.06 Å. At a charge of 0, with one unpaired electron and 80% of the atoms' spin on one Mo, it has 1 Mo at 2.37 Å, 1 Mg at 2.39 Å and 1 O at 2.88 Å, where O had 1 Mo at 1.74 Å, 1 Mg at 2.06 Å and 1 O at 2.86 Å. At a charge of −1, it has 1 Mg at 2.37 Å, 1 Mo at 2.57 Å and 3 O at 2.88 Å, where O had 1 Mo at 1.74 Å, 1 Mg at 2.06 Å and 3 O at 2.68 to 2.86 Å, and one Mo atom has moved 1.0 Å away from the defect's site.", "At a charge of 0 the defect can capture a hole from the valence-band top, which frees 3.33 eV. The atoms then move, by 2.0 amu^½ Å in mass-weighted distance, and give 0.87 eV to phonons, so the emission peaks at 2.47 eV. Of that relaxation, 0.29 eV is the correction for the cell's size, mostly for the ions' polarisation beyond it. The motion and its forces are only those within the cell. By the forces that set off that motion, the phonons' mean energy is 81 meV, and so the Huang–Rhys factor is 11. That makes the band 0.62 eV wide at half its height in the cold, and 0.65 eV at 300 K. The two states' parabolas cross 1.8 eV up, which is the classical barrier to capture without light. Any error in HSE06's gap passes into these energies. Stiff modes rule the phonons' mean energy, so the Huang–Rhys factor is a lower bound. The hole is taken from its band's edge, though by this method it first traps itself in this crystal, by 0.75 eV, which would lower the zero-phonon line by as much. In our tests in GaN, this method's emission peaks were 0.15 to 0.9 eV too low.", "Cl₂ and O₂ are taken as no richer than at 1000 K and 1 bar, and all else is at 0 K. With the Fermi level less than 1.94 eV above the valence-band top its energy is below zero, so it would form until it had pushed the Fermi level back.", "By this method, the last electron at a charge of −1 is bound hardly more deeply, if at all, than one that traps itself in the perfect crystal, which gains 0.89 eV with its self-interaction avoided. So it may belong or pass to the host, and that charge may not be stable. Only the nearest neighbours are listed, so longer bonds may be left out. In such a compound of Mo, HSE06's gap may be too wide as well as too narrow, and the levels' depths err with it. The edges' error also passes into the formation energies of charged states, and of those with a shallow or localised carrier."]}, "run_times": {"this_property": ["Our DFT code, r²SCAN single point, 5 runs: from 21 s (24 atoms, 36 k-points) to 74 s (96 atoms, 1 k-point, spin-polarised) on 4 vCPUs (Intel Xeon), summing to 4.5 min.", "Our DFT code, HSE06 single point with band energies (24 atoms, 18 k-points, bands at 5 k-points): 87 s on 16 vCPUs (AMD EPYC).", "Our DFT code, r²SCAN single point with band energies (24 atoms, 75 k-points, bands at 4 k-points): 7 s on 16 vCPUs (AMD EPYC).", "Our DFT code, r²SCAN DFPT Γ-point phonons, permittivity and Born charges with their ground state (24 atoms, 36 k-points, further k-points of its own for the field's response): 3.5 min on 4 vCPUs (Intel Xeon Platinum 8375C).", "pydefect, finite-size charge corrections, 12 runs: 2 to 3 s each on 4 vCPUs, summing to 25 s.", "Its runs, timed or not, include those on the perfect crystal, and any on an element, but not those behind its hull of competing phases."]}}